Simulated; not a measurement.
{"title": "The residual resistivity of Rh (fcc) with Ta on sites of Rh, 2.9 for each 100 of all its sites", "composition, at.%": {"Rh": 97.1, "Ta": 2.9}, "the perfect crystal": "Rh (fcc), Fm-3m (225)", "series": ["The residual resistivity of Rh (fcc) with Ta on sites of Rh", "The residual resistivity of Rh (fcc) with defects, about 3 for each 100 of all the crystal's sites", "The residual resistivity of metals with Ta on sites of the host, about 3 for each 100 of all the crystal's sites"], "method": "The Kubo–Greenwood formula, summed by our own script on the levels and velocities of plane-wave PAW DFT in VASP 6.6.1, in r²SCAN, PBEsol and LDA, all on structures that PBEsol relaxed at 400 eV on 2×2×2 k-points. Each method has one self-consistent run on each cell, on 8 other inequivalent k-points, at 400 eV, with a Gaussian smearing of 0.1 eV and the PBE PAW datasets Rh and Ta. The runs have no spin, and no moments were tried. A periodic cell conducts perfectly by itself, so each one's conductivity, as a mean over directions, was summed with an added scattering rate η of 0.1 to 0.5 eV (a Lorentzian's half width), and fitted to 1/(ρ + aη) + cη. The result is the cells' mean ρ, and the extrapolation is our own. The atoms are at rest, so it leaves out phonons, as well as grain boundaries, surfaces, spin–orbit coupling and localisation beyond the cell.", "structures found by": "Three supercells of different shapes each had 208 Rh sites. In each, 6 random Rh atoms were replaced by Ta. Each cell was shaken and relaxed on the learned potential PET-MAD, and PBEsol then relaxed its atoms and its cell. The disorder is frozen in, and wasn't annealed. We didn't calculate whether the crystal would hold so much, or would hold it in this form, so a real film may instead have other defects, clusters or a second phase.", "our tests": "We compared about 680 of our results with about 3 defects for each 100 sites, in PBEsol, with the dilute limit by another method and program, which they needn't match exactly. In hosts with ample carriers, about 530 defects with no spin gave a median of 0.99 times that limit, with four fifths between 0.78 and 1.22 times, and all between 0.3 and 2.5. Another 70 weak scatterers, whose limit is under 5 µΩ·cm, gave 0.8 to 2.3 times, and 34 that were run with spin 0.2 to 1.9. In semimetals and other hosts with few carriers, 46 gave 0.1 to 3.3 times. That leaves out the cases that we call unresolved and ten whose guests lay in another place, and no larger amount was compared. The functionals share these errors, so their spread is no bound on them.", "lab check": "This method narrowly passed its lab check on crystals. r²SCAN (or PBEsol, for three with moments) was off by a factor of 1.32 on average, where our limit for passing is 1.35, against the measured residual resistivities of 21 crystals with 2 to 26% of vacancies or solutes. It gave 0.6 to 1.3 times the measured value, but 3.5 times for one nitride whose perfect crystal is unstable. It put in the right order all ten pairs that differ only in amount, and whose measured values differ by over 20%. None had interstitials or exchanged atoms, and none was of NiAl, TiN, Ru, Mo, Rh or Ir.", "results": {"r²SCAN": {"the residual resistivity, in µΩ·cm": 7.9, "the same from each cell alone, µΩ·cm": [7.4, 7.8, 8.4], "the same from η of 0.2 to 0.6 eV, µΩ·cm": 8.5, "the same for the perfect crystal, which should give zero, µΩ·cm": 0.3, "states at the Fermi level, per eV and atom": 1.1, "the perfect crystal's states there": 1.1}, "PBEsol": {"the residual resistivity, in µΩ·cm": 7.8, "the same from each cell alone, µΩ·cm": [7.4, 7.6, 8.3], "the same from η of 0.2 to 0.6 eV, µΩ·cm": 8.5, "the same for the perfect crystal, which should give zero, µΩ·cm": 0.3, "states at the Fermi level, per eV and atom": 1.2, "the perfect crystal's states there": 1.2}, "LDA": {"the residual resistivity, in µΩ·cm": 7.7, "the same from each cell alone, µΩ·cm": [7.4, 7.6, 8.3], "the same from η of 0.2 to 0.6 eV, µΩ·cm": 8.4, "the same for the perfect crystal, which should give zero, µΩ·cm": 0.3, "states at the Fermi level, per eV and atom": 1.2, "the perfect crystal's states there": 1.2}}, "the methods' range, as % of their mean": 3, "the resistivity over the number of defects for each 100 of all the sites, µΩ·cm": {"r²SCAN": 2.7, "PBEsol": 2.7, "LDA": 2.7}, "each element's rough share of the states at the Fermi level within the atoms' spheres, in r²SCAN, %": {"Rh": 99, "Ta": 1}, "the relaxed cells, in PBEsol": {"density, g/cm³": 12.9, "the perfect crystal's density, g/cm³": 12.7, "swelling over the perfect crystal with as many sites, % by volume (unsure by 0.5 points or more)": 0.8, "the largest principal strain of any cell against the perfect crystal, at equal volumes, % (unsure by up to 2 points)": 0.1, "rms move of the atoms from their sites, Å": 0.02, "shortest and typical distance from an atom of the first element to the nearest of the second, Å": {"Ta–Ta": [2.91, 4.18], "Ta–Rh": [2.57, 2.64], "Rh–Rh": [2.61, 2.66]}}, "the first cell": {"vectors, Å": [[3.785, -9.461, 9.465], [3.784, -7.574, -11.363], [13.24, 5.676, 0.002]], "atoms, Å": [["Rh", 17.02, -3.79, -9.45], ["Rh", 17.03, -5.7, -7.57], ["Rh", 17.02, -7.57, -5.68], ["Rh", 15.14, -11.36, -3.79], ["Rh", 17.03, -9.46, -3.79], ["Rh", 18.91, -7.58, -3.78], ["Rh", 15.16, -13.21, -1.9], ["Rh", 17.04, -11.35, -1.9], ["Rh", 18.92, -9.47, -1.89], ["Rh", 11.37, -5.67, -9.46], ["Rh", 13.24, -3.78, -9.47], ["Rh", 15.14, -1.9, -9.47], ["Rh", 9.47, -9.47, -7.57], ["Rh", 11.37, -7.57, -7.56], ["Rh", 13.24, -5.68, -7.57], ["Rh", 15.13, -3.81, -7.58], ["Rh", 9.46, -11.36, -5.68], ["Rh", 11.38, -9.46, -5.66], ["Rh", 13.25, -7.57, -5.68], ["Rh", 15.13, -5.68, -5.68], ["Rh", 17.01, -3.79, -5.65], ["Rh", 9.46, -13.24, -3.79], ["Rh", 11.33, -11.34, -3.78], ["Rh", 13.24, -9.47, -3.78], ["Rh", 15.13, -7.58, -3.79], ["Rh", 17.02, -5.69, -3.79], ["Rh", 9.44, -15.12, -1.9], ["Rh", 11.35, -13.24, -1.9], ["Rh", 13.24, -11.36, -1.9], ["Rh", 15.13, -9.46, -1.9], ["Rh", 17.02, -7.58, -1.89], ["Rh", 15.12, -11.31, 0.02], ["Rh", 17.03, -9.46, 0.0], ["Rh", 18.91, -7.57, 0.01], ["Rh", 5.72, -7.56, -9.47], ["Rh", 7.56, -5.66, -9.43], ["Rh", 9.47, -3.78, -9.46], ["Rh", 5.66, -9.47, -7.56], ["Rh", 7.57, -7.58, -7.57], ["Rh", 9.47, -5.68, -7.57], ["Rh", 11.35, -3.78, -7.57], ["Rh", 13.24, -1.89, -7.57], ["Rh", 15.13, -0.01, -7.57], ["Rh", 5.69, -11.37, -5.66], ["Rh", 7.57, -9.46, -5.68], ["Rh", 9.46, -7.58, -5.68], ["Rh", 11.33, -5.68, -5.66], ["Rh", 13.24, -3.79, -5.69], ["Rh", 15.13, -1.88, -5.66], ["Rh", 7.57, -11.36, -3.79], ["Rh", 9.46, -9.47, -3.79], ["Rh", 11.35, -7.57, -3.78], ["Rh", 13.24, -5.68, -3.79], ["Rh", 15.13, -3.79, -3.79], ["Rh", 7.54, -13.21, -1.89], ["Rh", 9.46, -11.36, -1.9], ["Rh", 11.35, -9.46, -1.89], ["Rh", 13.24, -7.57, -1.89], ["Rh", 15.13, -5.68, -1.9], ["Rh", 17.03, -3.79, -1.89], ["Rh", 7.55, -15.12, 0.0], ["Rh", 9.45, -13.24, 0.0], ["Rh", 11.35, -11.36, 0.0], ["Rh", 13.23, -9.46, 0.0], ["Rh", 15.13, -7.57, -0.01], ["Rh", 17.03, -5.68, -0.01], ["Rh", 13.25, -11.35, 1.89], ["Rh", 15.11, -9.46, 1.87], ["Rh", 17.02, -7.57, 1.89], ["Rh", 3.77, -7.58, -7.56], ["Rh", 5.7, -5.68, -7.59], ["Rh", 7.57, -3.76, -7.55], ["Rh", 5.67, -7.58, -5.68], ["Rh", 7.56, -5.66, -5.66], ["Rh", 9.46, -3.79, -5.68], ["Rh", 11.35, -1.9, -5.68], ["Rh", 13.23, 0.0, -5.68], ["Rh", 5.7, -9.49, -3.79], ["Rh", 7.57, -7.58, -3.79], ["Rh", 9.46, -5.69, -3.79], ["Rh", 11.33, -3.81, -3.79], ["Rh", 13.24, -1.91, -3.8], ["Rh", 5.67, -11.36, -1.89], ["Rh", 7.57, -9.47, -1.89], ["Rh", 9.46, -7.58, -1.89], ["Rh", 11.35, -5.68, -1.89], ["Rh", 13.25, -3.8, -1.9], ["Rh", 15.12, -1.89, -1.89], ["Rh", 7.57, -11.35, 0.0], ["Rh", 9.46, -9.47, 0.0], ["Rh", 11.35, -7.57, 0.0], ["Rh", 13.24, -5.68, 0.0], ["Rh", 15.14, -3.81, 0.01], ["Rh", 7.57, -13.25, 1.9], ["Rh", 9.45, -11.35, 1.9], ["Rh", 11.35, -9.46, 1.89], ["Rh", 13.24, -7.56, 1.89], ["Rh", 15.13, -5.68, 1.89], ["Rh", 17.02, -3.78, 1.89], ["Rh", 13.25, -9.46, 3.78], ["Rh", 15.15, -7.57, 3.76], ["Rh", 17.01, -5.68, 3.76], ["Rh", 3.79, -5.7, -5.71], ["Rh", 5.67, -3.79, -5.68], ["Rh", 7.59, -1.91, -5.72], ["Rh", 3.79, -7.57, -3.78], ["Rh", 5.68, -5.68, -3.79], ["Rh", 7.57, -3.79, -3.79], ["Rh", 9.46, -1.9, -3.79], ["Rh", 11.35, -0.01, -3.79], ["Rh", 13.23, 1.89, -3.79], ["Rh", 5.68, -7.58, -1.9], ["Rh", 7.59, -5.71, -1.9], ["Rh", 9.45, -3.79, -1.89], ["Rh", 11.36, -1.94, -1.91], ["Rh", 13.21, -0.03, -1.89], ["Rh", 5.67, -9.46, -0.01], ["Rh", 7.58, -7.58, 0.0], ["Rh", 9.47, -5.68, 0.0], ["Rh", 11.35, -3.79, 0.0], ["Rh", 13.24, -1.91, 0.0], ["Rh", 15.12, -0.01, 0.0], ["Rh", 5.67, -11.33, 1.87], ["Rh", 7.57, -9.46, 1.89], ["Rh", 9.47, -7.57, 1.89], ["Rh", 11.35, -5.68, 1.89], ["Rh", 13.24, -3.79, 1.9], ["Rh", 15.15, -1.92, 1.89], ["Rh", 7.57, -11.35, 3.78], ["Rh", 9.46, -9.46, 3.78], ["Rh", 11.35, -7.57, 3.79], ["Rh", 13.24, -5.68, 3.79], ["Rh", 15.13, -3.79, 3.79], ["Rh", 13.25, -7.57, 5.68], ["Rh", 15.12, -5.65, 5.68], ["Rh", 17.01, -3.78, 5.65], ["Rh", 18.91, -7.58, 3.78], ["Rh", 3.8, -3.8, -3.81], ["Rh", 5.7, -1.88, -3.8], ["Rh", 7.58, 0.0, -3.82], ["Rh", 3.79, -5.7, -1.91], ["Rh", 5.69, -3.79, -1.89], ["Rh", 7.58, -1.89, -1.91], ["Rh", 9.46, -0.01, -1.89], ["Rh", 11.35, 1.89, -1.89], ["Rh", 13.23, 3.79, -1.91], ["Rh", 3.79, -7.57, -0.01], ["Rh", 5.7, -5.69, 0.02], ["Rh", 7.58, -3.8, 0.0], ["Rh", 9.44, -1.9, 0.0], ["Rh", 11.32, -0.02, 0.02], ["Rh", 13.22, 1.87, 0.0], ["Rh", 5.68, -7.57, 1.89], ["Rh", 7.59, -5.7, 1.89], ["Rh", 9.46, -3.78, 1.89], ["Rh", 11.34, -1.9, 1.89], ["Rh", 13.22, -0.03, 1.89], ["Rh", 5.68, -9.47, 3.78], ["Rh", 7.55, -7.56, 3.75], ["Rh", 9.47, -5.67, 3.78], ["Rh", 11.35, -3.76, 3.77], ["Rh", 13.24, -1.89, 3.79], ["Rh", 15.13, -0.01, 3.79], ["Rh", 5.66, -11.36, 5.67], ["Rh", 7.57, -9.47, 5.67], ["Rh", 9.46, -7.57, 5.67], ["Rh", 11.35, -5.68, 5.68], ["Rh", 13.24, -3.79, 5.68], ["Rh", 15.13, -1.89, 5.67], ["Rh", 13.24, -5.67, 7.57], ["Rh", 15.16, -3.74, 7.56], ["Rh", 1.88, -3.79, -1.89], ["Rh", 5.66, -0.02, -1.9], ["Rh", 3.78, -3.8, 0.0], ["Rh", 5.64, -1.89, 0.0], ["Rh", 7.55, -0.01, 0.01], ["Rh", 9.45, 1.9, 0.0], ["Rh", 11.36, 3.79, 0.0], ["Rh", 3.78, -5.7, 1.91], ["Rh", 5.68, -3.8, 1.89], ["Rh", 7.55, -1.93, 1.93], ["Rh", 9.45, -0.01, 1.9], ["Rh", 3.79, -7.57, 3.79], ["Rh", 5.67, -5.68, 3.79], ["Rh", 7.57, -3.79, 3.79], ["Rh", 9.46, -1.9, 3.79], ["Rh", 11.34, 0.0, 3.79], ["Rh", 5.69, -7.57, 5.68], ["Rh", 7.57, -5.65, 5.65], ["Rh", 9.46, -3.79, 5.68], ["Rh", 11.35, -1.92, 5.7], ["Rh", 5.7, -9.47, 7.58], ["Rh", 7.58, -7.56, 7.56], ["Rh", 9.46, -5.67, 7.57], ["Rh", 1.93, -1.86, 0.02], ["Rh", 5.7, 1.93, 0.02], ["Rh", 1.87, -3.79, 1.88], ["Rh", 5.66, -0.01, 1.9], ["Rh", 3.77, -3.8, 3.8], ["Rh", 3.79, -5.7, 5.7], ["Rh", 3.78, -7.55, 7.58], ["Rh", 0.01, 0.0, 0.0], ["Ta", 15.12, -0.01, -3.79], ["Ta", 11.35, -7.56, 7.56], ["Ta", 3.78, -1.99, -1.96], ["Ta", 11.36, 1.89, 1.91], ["Ta", 3.79, 0.18, 0.0], ["Ta", 3.78, -1.98, 1.97]]}, "run_times": ["relaxations with the learned potential PET-MAD, and not DFT, 4 runs (208 atoms): 39 to 47 s each on 4 vCPUs (AMD EPYC).", "PBEsol relaxation, in VASP, 4 runs (208 atoms): 1,520 to 2,499 s each on 32 vCPUs (AMD EPYC, Intel Xeon).", "r²SCAN single point with optical matrix elements, in VASP, 6 runs (208 atoms): 2,583 to 6,242 s each on 32 vCPUs (AMD EPYC).", "PBEsol single point with optical matrix elements, in VASP, 6 runs (208 atoms): 1,540 to 6,624 s each on 32 vCPUs (AMD EPYC, Intel Xeon).", "LDA single point with optical matrix elements, in VASP, 6 runs (208 atoms): 1,987 to 8,850 s each on 32 vCPUs (AMD EPYC)."]}